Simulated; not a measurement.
{"conductor": "Mo (bcc)", "grain_boundary": "asymmetric 40.5° boundary (5 -14 3)/(-5 -13 6) (Σ23)", "guest": "O", "series": ["One O atom in each repeat of the asymmetric 40.5° boundary (5 -14 3)/(-5 -13 6) (Σ23) of Mo (bcc)"], "method_of_the_energies": "Plane-wave PAW DFT in our DFT code, at 0 K, without vibrations or spin–orbit coupling. The periodic cell has 288 atoms, and two boundaries about 15 Å apart, which an inversion makes alike. r²SCAN relaxed its atoms (to 0.015 eV/Å, on a coarser mesh, and without the program's test for saddles) and its third vector. The energies are single points on a mesh of 14 k-points in the whole zone, in a single layer along the normal, with a Gaussian smearing of 0.15 eV extrapolated to none, and with the search for lower electronic states on. Those in PBEsol and RPBE are on r²SCAN's structures, scaled evenly to each method's own bulk volume. The plane waves fade out smoothly around 540 eV in r²SCAN, 510 eV in PBEsol and 510 eV in RPBE. The segregation energy is the cost of moving the guest to the boundary from the perfect crystal, so a negative one favours the boundary. In the perfect crystal the guest has the lowest of 3 forms that r²SCAN relaxed, in holes that a learned potential proposed or in an atom's place. That cell is fixed, and has 144 sites and 64 k-points. Any of the host's atoms that are gained or lost count at the bulk's energy. The clean boundary has the same cutoffs and k-points.", "method_of_the_resistance": "Landauer transmission at zero bias between two semi-infinite perfect crystals, from plane-wave PAW DFT in our DFT code, in r²SCAN, PBEsol and LAK (the meta-GGA of Lebeda, Aschebrock and Kümmel), all on one structure. The junction's potential comes from a slab of 433 atoms, with about 15 Å or more of each crystal, k-points that span 38 Å or more, a Gaussian smearing of 0.1 eV and no search for lower electronic states. Each crystal's potential comes from a bulk run of its own. The plane waves fade out smoothly around 540 eV in r²SCAN, 510 eV in PBEsol and 570 eV in LAK. The conductance per area, G, is averaged over the electrons' energies at 300 K, with the atoms at rest, and is summed over 42 inequivalent k-points in r²SCAN, on a fixed mesh of 10×8. With G₁ and G₂ the perfect crystals' ballistic conductances, the specific resistance is 1/G − (1/G₁ + 1/G₂)/2, a formula that takes the arriving electrons' directions to be randomised. 1 fΩ m² is 10⁻¹⁵ Ω m². The junction is one boundary of the periodic cell, cut midway to the next on each side, and not relaxed again. The program's second, refined self-consistent run was left out.", "structure_found_by": "The clean boundary is the lowest that r²SCAN relaxed after a search on learned potentials. The learned potential PET-MAD relaxed one O atom in each of 262 of the boundary's holes, which gave 86 unlike sites that lie within 4 Å of its plane and beside a disturbed atom. This series takes that potential's three lowest, and others spread evenly over its ranks. This one was number 82 from the lowest, and r²SCAN relaxed it, with no annealing. The guests repeat with the cell.", "tests": "For three lone O and C atoms at such boundaries in Ru and Cu, finer meshes at the boundary changed the segregation energy by at most 0.025 eV (2.5%). A finer sum over k-points, with 15 Å of each crystal in place of 11, changed the added resistance by at most 3% of itself. Thicker grains weren't tested with a guest. Without one, grains about 1.7 times as thick changed the resistance by 7% in MoSi2, by 4% in Cu and by under 2% in seven other conductors. On 15 ordered grain boundaries in 11 conductors, 25 Å of each crystal in the slab changed the resistance by at most 0.5%. As a second code, SIESTA with TBtrans repeated 21 of our smaller general boundaries and faults in PBEsol, on the same structures and by the same formula. Of those, 9 had guests, and all were drawn at random. Our DFT code's whole resistance differed from SIESTA's by a median 0.9%, and by at most 19%.", "lab_check": "We found no usable measurement of what a known amount of an impurity adds to a boundary's resistance. On elemental metals' clean boundaries this method missed its lab check, as in earlier studies, since real polycrystals resisted up to several times as much. These energies haven't been compared with measurements.", "geometry": {"chosen": "At random, from the boundaries with unlike planes on the two sides that fit a small periodic cell, are turned by over 15° and lie over 10° from a symmetric one, leaving out those near Σ3 to Σ11. It stands for a general boundary, but isn't a draw from a real film's.", "lower grain": {"plane": "(5 -14 3)", "along_x": "[-1 -1 -3]"}, "upper grain": {"plane": "(-5 -13 6)", "along_x": "[-1 -1 -3]"}, "disorientation_deg": 40.5, "that_smallest_equivalent_rotation's_axis_from_the_boundary's_normal_deg": 90, "sigma": 23, "largest_strain_of_either_grain_in_the_plane_percent": 0.0, "r²SCAN_lattice_constants_A": [3.151, 3.151, 3.151]}, "guests_per_nm2": 0.66, "segregation_energy_eV": {"r²SCAN": -0.32, "PBEsol": -0.39, "RPBE": -0.33}, "resistance": {"r²SCAN": {"specific_resistance_fOhm_m2": 1.01, "conductance_per_fOhm_m2": 0.5461, "perfect_crystal's_ballistic_conductance_per_fOhm_m2": {"lower grain": 1.23, "upper grain": 1.21}, "percent_of_channels_reflected": {"lower grain": 55.5, "upper grain": 54.8}, "percent_that_must_reflect_for_want_of_a_channel_at_the_same_wavevector_of_this_cell": {"lower grain": 4.0, "upper grain": 3.0}, "change_in_the_resistance_on_every_other_k_point_percent": 1.7}, "PBEsol": {"specific_resistance_fOhm_m2": 0.964, "conductance_per_fOhm_m2": 0.5682, "perfect_crystal's_ballistic_conductance_per_fOhm_m2": {"lower grain": 1.26, "upper grain": 1.25}, "percent_of_channels_reflected": {"lower grain": 55.0, "upper grain": 54.5}, "percent_that_must_reflect_for_want_of_a_channel_at_the_same_wavevector_of_this_cell": {"lower grain": 4.0, "upper grain": 3.0}, "change_in_the_resistance_on_every_other_k_point_percent": 0.8}, "LAK": {"specific_resistance_fOhm_m2": 1.07, "conductance_per_fOhm_m2": 0.5204, "perfect_crystal's_ballistic_conductance_per_fOhm_m2": {"lower grain": 1.18, "upper grain": 1.16}, "percent_of_channels_reflected": {"lower grain": 56.0, "upper grain": 55.2}, "percent_that_must_reflect_for_want_of_a_channel_at_the_same_wavevector_of_this_cell": {"lower grain": 4.0, "upper grain": 3.0}, "change_in_the_resistance_on_every_other_k_point_percent": 1.6}}, "its_range_across_methods_as_percent_of_their_mean": 10.3, "resistivity_that_one_such_boundary_across_a_line_every_10_nm_would_add_uOhm_cm": {"r²SCAN": 10.1, "PBEsol": 9.64, "LAK": 10.7}, "the_clean_boundary": {"r²SCAN_energy_J_m2": 2.13, "specific_resistance_fOhm_m2": {"r²SCAN": 0.928, "PBEsol": 0.891, "LAK": 0.975}}, "added_resistance": {"fOhm_m2": {"r²SCAN": 0.082, "PBEsol": 0.072, "LAK": 0.093}, "as_percent_of_the_clean": {"r²SCAN": 8.9, "PBEsol": 8.1, "LAK": 9.5}, "agreement": "Every method has the resistance rise.", "fOhm_m2_on_every_other_k_point": {"r²SCAN": 0.09, "PBEsol": 0.077, "LAK": 0.101}}, "the_boundary": {"about": "In r²SCAN, against the perfect crystal with as many atoms. An atom is disturbed if its dozen or so nearest neighbours lie, as a root mean square, over 0.27 Å from their places on either side. Those counts, the distances and the holes are of the host's atoms alone. A guest's neighbours reach to 1.25 times its shortest bond to another element, allowing for the atoms' sizes.", "guests": [{"height_over_the_boundary's_plane_A": 3.5, "neighbours_A": [["Mo", 1.97], ["Mo", 1.98], ["Mo", 2.11], ["Mo", 2.16], ["Mo", 2.24], ["Mo", 2.38]], "Voronoi_volume_A3": 9.8, "Bader_charge_e": -1.28}], "the_guest_in_the_bulk": {"sort": "an added atom", "neighbours_A": [["Mo", 1.94], ["Mo", 1.94], ["Mo", 2.12], ["Mo", 2.2], ["Mo", 2.28], ["Mo", 2.42]], "Voronoi_volume_A3": 9.8, "Bader_charge_e": -1.28}, "farthest_that_a_host_atom_moved_A": 0.49, "with_the_guests": {"repeat's_area_A2": 150.6, "excess_volume_A3_per_A2": 0.26, "disturbed_atoms_per_nm2": 34.5, "thickness_of_their_layer_A": 7.1, "change_in_pairs_within_3.8_A_per_nm2": {"Mo–Mo": -10.0}, "shortest_distances_A": {"Mo–Mo": {"here": 2.43, "in_the_bulk": 2.73}}, "roomiest_hole's_distance_to_its_atoms_A": {"here": 2.12, "in_the_bulk": 1.76}}, "clean": {"repeat's_area_A2": 150.6, "excess_volume_A3_per_A2": 0.23, "disturbed_atoms_per_nm2": 34.5, "thickness_of_their_layer_A": 5.6, "change_in_pairs_within_3.8_A_per_nm2": {"Mo–Mo": -10.6}, "shortest_distances_A": {"Mo–Mo": {"here": 2.42, "in_the_bulk": 2.73}}, "roomiest_hole's_distance_to_its_atoms_A": {"here": 2.12, "in_the_bulk": 1.76}}}, "structure": {"repeat_in_the_plane_A": [[10.4499, 0.0, 0.0], [0.95, 14.4074, 0.0]], "lower_crystal": {"fills_the_heights_below_A": 0.0, "vectors_A": [[-5.225, 0.0, 0.0], [-0.95, -14.4074, 0.0], [0.475, -5.1992, 0.2078]], "atoms_A": [["Mo", 5.462, 9.803, -0.104]]}, "atoms_between_A": [["Mo", 5.929, 4.613, 0.066], ["Mo", 0.706, 4.612, 0.068], ["Mo", 7.366, 13.809, 0.332], ["Mo", 2.142, 13.809, 0.333], ["Mo", 2.613, 8.612, 0.533], ["Mo", 7.837, 8.612, 0.534], ["Mo", 8.31, 3.417, 0.698], ["Mo", 3.087, 3.417, 0.699], ["Mo", 9.737, 12.615, 0.959], ["Mo", 4.513, 12.614, 0.96], ["Mo", 10.214, 7.424, 1.156], ["Mo", 4.99, 7.425, 1.157], ["Mo", 0.235, 2.232, 1.321], ["Mo", 5.46, 2.233, 1.32], ["Mo", 1.662, 11.424, 1.596], ["Mo", 6.888, 11.421, 1.6], ["Mo", 2.135, 6.237, 1.756], ["Mo", 7.36, 6.237, 1.758], ["Mo", 7.843, 1.028, 1.956], ["Mo", 2.619, 1.028, 1.957], ["Mo", 9.258, 10.239, 2.218], ["Mo", 4.034, 10.24, 2.221], ["Mo", 9.735, 5.055, 2.374], ["Mo", 4.513, 5.056, 2.375], ["Mo", 11.162, 14.245, 2.587], ["Mo", 5.938, 14.244, 2.588], ["Mo", 1.192, 9.052, 2.849], ["Mo", 6.418, 9.051, 2.855], ["Mo", 6.88, 3.862, 2.959], ["Mo", 1.66, 3.86, 2.961], ["Mo", 3.097, 13.044, 3.266], ["Mo", 8.321, 13.042, 3.267], ["Mo", 3.553, 7.87, 3.433], ["Mo", 8.777, 7.869, 3.434], ["Mo", 9.273, 2.665, 3.586], ["Mo", 4.047, 2.664, 3.589], ["Mo", 10.663, 11.865, 3.875], ["Mo", 5.441, 11.864, 3.881], ["Mo", 0.724, 6.664, 4.05], ["Mo", 5.953, 6.665, 4.056], ["Mo", 6.426, 1.477, 4.205], ["Mo", 1.2, 1.478, 4.207], ["Mo", 2.615, 10.681, 4.511], ["Mo", 7.844, 10.679, 4.525], ["Mo", 3.066, 5.479, 4.651], ["Mo", 8.288, 5.479, 4.651], ["Mo", 8.818, 0.263, 4.863], ["Mo", 3.593, 0.264, 4.864], ["Mo", 10.208, 9.51, 5.113], ["Mo", 4.988, 9.508, 5.124], ["Mo", 10.689, 4.285, 5.268], ["Mo", 5.465, 4.286, 5.274], ["Mo", 1.661, 13.497, 5.459], ["Mo", 6.891, 13.495, 5.462], ["Mo", 7.839, 3.12, 5.77], ["Mo", 2.131, 8.288, 5.78], ["Mo", 2.616, 3.123, 5.784], ["Mo", 7.356, 8.282, 5.806], ["Mo", 4.534, 7.106, 6.201], ["Mo", 9.763, 7.103, 6.205], ["Mo", 3.983, 12.382, 6.362], ["Mo", 9.199, 12.37, 6.372], ["Mo", 4.968, 1.901, 6.467], ["Mo", 10.193, 1.9, 6.473], ["Mo", 1.056, 11.14, 6.74], ["Mo", 6.278, 11.116, 6.754], ["Mo", 1.587, 5.918, 7.09], ["Mo", 2.213, 0.843, 7.099], ["Mo", 7.451, 0.831, 7.1], ["Mo", 6.803, 5.918, 7.132], ["Mo", 3.578, 9.888, 7.367], ["Mo", 8.82, 9.844, 7.391], ["Mo", 9.117, 4.594, 7.507], ["Mo", 3.896, 4.612, 7.527], ["Mo", 5.969, 13.981, 7.779], ["Mo", 11.204, 13.97, 7.784], ["Mo", 6.635, 3.226, 8.031], ["Mo", 1.399, 3.26, 8.041], ["Mo", 0.86, 8.922, 8.143], ["Mo", 6.119, 8.952, 8.247], ["Mo", 9.327, 6.988, 8.633], ["Mo", 4.157, 7.02, 8.636], ["Mo", 2.268, 11.753, 8.916], ["Mo", 7.488, 11.747, 8.92], ["Mo", 3.996, 2.058, 9.176], ["Mo", 9.216, 2.045, 9.184], ["Mo", 3.537, 14.012, 9.206], ["Mo", 8.763, 14.002, 9.209], ["Mo", 5.388, 4.511, 9.674], ["Mo", 10.556, 4.511, 9.689], ["Mo", 1.639, 6.635, 9.758], ["Mo", 9.891, 11.291, 9.807], ["Mo", 6.804, 6.739, 9.825], ["Mo", 4.66, 11.295, 9.871], ["Mo", 3.218, 9.036, 9.9], ["Mo", 8.334, 9.018, 9.92], ["Mo", 5.969, 13.618, 10.378], ["Mo", 11.187, 13.63, 10.38], ["Mo", 1.146, 1.58, 10.387], ["Mo", 6.373, 1.568, 10.395], ["Mo", 2.597, 3.859, 10.682], ["Mo", 7.822, 3.891, 10.686], ["Mo", 10.984, 8.592, 10.832], ["Mo", 3.987, 6.183, 11.096], ["Mo", 9.215, 6.187, 11.133], ["Mo", 5.426, 8.511, 11.172], ["Mo", 6.904, 10.783, 11.304], ["Mo", 1.74, 10.839, 11.326], ["Mo", 8.331, 13.108, 11.58], ["Mo", 3.107, 13.136, 11.583], ["Mo", 8.765, 1.069, 11.732], ["Mo", 3.542, 1.068, 11.734], ["O", 9.375, 8.271, 11.927], ["Mo", 4.948, 3.333, 12.014], ["Mo", 10.169, 3.34, 12.025], ["Mo", 1.174, 5.678, 12.275], ["Mo", 6.348, 5.651, 12.297], ["Mo", 2.593, 8.004, 12.439], ["Mo", 7.534, 7.94, 12.561], ["Mo", 9.291, 10.334, 12.57], ["Mo", 4.051, 10.328, 12.576], ["Mo", 5.459, 12.627, 12.762], ["Mo", 10.679, 12.614, 12.763], ["Mo", 5.929, 0.554, 12.992], ["Mo", 0.704, 0.559, 12.996], ["Mo", 2.088, 2.843, 13.204], ["Mo", 7.315, 2.839, 13.207], ["Mo", 3.502, 5.151, 13.499], ["Mo", 8.723, 5.137, 13.503], ["Mo", 10.186, 7.496, 13.717], ["Mo", 4.856, 7.477, 13.737], ["Mo", 1.193, 9.82, 13.836], ["Mo", 6.374, 9.823, 13.861], ["Mo", 7.838, 12.124, 14.015], ["Mo", 2.602, 12.139, 14.041], ["Mo", 3.076, 0.059, 14.252], ["Mo", 8.307, 0.052, 14.253], ["Mo", 9.696, 2.348, 14.488], ["Mo", 4.47, 2.348, 14.49], ["Mo", 0.66, 4.657, 14.741], ["Mo", 5.874, 4.647, 14.748], ["Mo", 2.058, 6.988, 14.961], ["Mo", 7.293, 6.96, 14.965], ["Mo", 3.529, 9.305, 15.107], ["Mo", 8.736, 9.294, 15.121]], "upper_crystal": {"fills_the_heights_above_A": 15.218, "vectors_A": [[-5.225, 0.0, 0.0], [-0.95, -14.4074, 0.0], [1.425, 2.3177, 0.2078]], "atoms_A": [["Mo", 8.745, 9.299, 15.114]]}}, "run_times": ["relaxations of the guest in the boundary's holes, on the learned potential PET-MAD (288 atoms): 1,508 s on 32 vCPUs (AMD EPYC).", "r²SCAN relaxation of the boundary with its guest, in our DFT code (288 atoms): 27 s on one H200.", "r²SCAN single points of the grains' perfect crystals, in our DFT code, 2 runs (1 atoms): 8 to 12 s each on one H200.", "r²SCAN relaxation of the clean boundary, in our DFT code (286 atoms): 16 s on one H200.", "relaxations of the guest in the perfect crystal's holes, on the learned potential PET-MAD (145 atoms): 72 s on 32 vCPUs (AMD EPYC).", "r²SCAN relaxation of the guest in the perfect crystal, in our DFT code, 3 runs (144 to 145 atoms): 22 to 33 s each on one H200.", "r²SCAN single point of the perfect supercell, in our DFT code, 2 runs (144 atoms): 8 to 79 s each on one H200.", "r²SCAN single point of the guest in the perfect crystal, in our DFT code (145 atoms): 90 s on one H200.", "PBEsol relaxation of the bulk, in our DFT code (1 atoms): 7 s on 16 vCPUs (AMD EPYC).", "PBEsol single point of the guest in the perfect crystal, in our DFT code (145 atoms): 57 s on one H200.", "PBEsol single point of the perfect supercell, in our DFT code (144 atoms): 38 s on one H200.", "RPBE relaxation of the bulk, in our DFT code (1 atoms): 9 s on 16 vCPUs (AMD EPYC).", "RPBE single point of the guest in the perfect crystal, in our DFT code (145 atoms): 58 s on one H200.", "RPBE single point of the perfect supercell, in our DFT code (144 atoms): 38 s on one H200.", "r²SCAN single point of the bicrystal with its guests, in our DFT code (288 atoms): 165 s on one H200.", "PBEsol single point of the bicrystal with its guests, in our DFT code (288 atoms): 86 s on one H200.", "PBEsol single points of the grains' perfect crystals, in our DFT code (1 atoms): 18 s on one H200.", "RPBE single point of the bicrystal with its guests, in our DFT code (288 atoms): 93 s on one H200.", "RPBE single points of the grains' perfect crystals, in our DFT code (1 atoms): 10 s on one H200.", "r²SCAN single point of the bicrystal, in our DFT code (286 atoms): 163 s on one H200.", "PBEsol single point of the bicrystal, in our DFT code (286 atoms): 86 s on one H200.", "RPBE single point of the bicrystal, in our DFT code (286 atoms): 91 s on one H200.", "r²SCAN transmission in our DFT code, 2 runs (432 to 433 atoms): 547 to 554 s each on one H200.", "PBEsol transmission in our DFT code, 2 runs (432 to 433 atoms): 497 to 567 s each on one H200.", "LAK transmission in our DFT code, 2 runs (432 to 433 atoms): 587 to 610 s each on one H200.", "r²SCAN relaxation of the boundary with its guests taken out again, in our DFT code (286 atoms): 21 s on one H200."]}